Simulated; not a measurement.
{"material": "amorphous In₉₀Si₁₀ oxide", "family": "amorphous oxide semiconductors", "design": {"base": "In", "second": "Si", "second_percent": 10, "third": null, "third_percent": 0, "fourth": null, "fourth_percent": 0}, "nominal_atomic_percent": {"In": 35.29, "O": 60.78, "Si": 3.92}, "method": "The learned potential PET-MAD-S 1.6 cooled 6 melts of about 102 atoms (starting temperature 3300 to 3700 K) at 74 to 220 K/ps, with its pressure corrected to DFT's, to 45% of their starting temperature, and then to 300 K in a few ps. r²SCAN+rVV10 then relaxed each glass's atoms and volume at 0 K. Springs kept the hot anions from pairing. So fast a quench leaves more disorder than a real glass has, and the composition may really crystallise or unmix. VASP then calculated the cells in r²SCAN+rVV10 at one k-point, without spin. A cell counts as relaxed if no force is over 0.15 eV/Å. A learned potential proposes how the ions follow a strain or a field, and directions in which it slides are pinned. That can leave one cell's modulus a fifth too high. The moduli are Voigt's averages, an upper bound. Neighbours are counted within 1.32 times the cation's usual distance to its three nearest anions, and their means are over the cations. The mean bond length averages each kind of bond's median. The formation energy is from the elements' crystals and molecules, whose runs had their own cutoff and k-meshes, with no correction. The electrons' responses are plain r²SCAN's. ε∞ is from our DFT code, by perturbation theory on a 3×3×3 mesh, with the cells as VASP had relaxed them. The ions' part of κ is VASP's, with Born charges from a finite field at one k-point. The spectrum is VASP's, of independent electrons on a 3×3×3 mesh, with the empty bands raised by HSE06's shift. Tauc's line is fitted where α is 30,000 to 200,000 per cm, and no gap is given where it ends well below the cells' lowest transitions. The index is at 633 nm, from our DFT code's ε∞, with that spectrum's dispersion.", "check_against_measurements": {"summary": "Against measurements on dense films and bulk glasses of oxides and oxynitrides, this method's mean error, and its root-mean-square error in a change, were: density 1% low and 5% (45 cases); Young's modulus 18% low and 21% (29 cases); index 1% high and 3% (34 cases); dielectric constant κ 3% low and 37% (76 cases); Tauc gap 13% low and 23% (31 cases, and 1 with no value). Over amorphous materials of all sorts, they were 1% high and 2% for 50 bond lengths, and 1% high and 13% for 53 coordination numbers. No formation energy or thermal conductivity was compared. Those cases had ε∞ from VASP's finite field at one k-point, so the index and κ with our DFT code's ε∞ haven't been compared with measurements.", "properties": {"density": {"bar": "met", "least_change_taken_as_resolved": "12%"}, "Young's modulus": {"bar": "missed, with an error in a change of 21% (23% among films), against a bar of 11% and 64% for predicting no change", "least_change_taken_as_resolved": "26%"}, "refractive index": {"bar": "missed, with an error in a change of 4.1% among films, against a bar of 3.5% and 19% for predicting no change", "least_change_taken_as_resolved": "7%"}, "dielectric constant κ": {"bar": "missed, with an error in a change of 37% (45% among films), against a bar of 15% and 90% for predicting no change", "least_change_taken_as_resolved": "57%"}, "mean bond length": {"bar": "missed, with an error in a change of 2.7% among films, against a bar of 2% and 22% for predicting no change", "least_change_taken_as_resolved": "4%"}, "mean coordination number": {"bar": "missed, with an error in a change of 13% (15% among films), against a bar of 10% and 69% for predicting no change", "least_change_taken_as_resolved": "17%"}}}, "density_g_per_cm3": {"mean": 6.469, "standard_error": 0.021, "cells": 6}, "youngs_modulus_gpa": {"mean": 102.355, "standard_error": 2.217, "cells": 5}, "refractive_index": {"mean": 2.131, "standard_error": 0.009, "cells": 4}, "static_dielectric_constant": {"mean": 16.146, "standard_error": 0.428, "cells": 4}, "mean_coordination": {"mean": 5.446, "standard_error": 0.044, "cells": 6}, "mean_bond_length_angstrom": {"mean": 2.12, "standard_error": 0.003, "cells": 6}, "formation_energy_ev_per_atom": {"mean": -1.914, "standard_error": 0.006, "cells": 6}, "reuss_lower_bound_on_youngs_modulus_gpa": 94.866, "neighbours": {"In": {"O": {"number": 5.606, "median_distance_angstrom": 2.158}}, "O": {"In": {"number": 3.255, "median_distance_angstrom": 2.158}, "Si": {"number": 0.258, "median_distance_angstrom": 1.635}}, "Si": {"O": {"number": 4.0, "median_distance_angstrom": 1.635}}}, "notes_on_the_results": {"remarks": ["2 of the 6 melts showed Bragg peaks at first, and ended amorphous only when cooled again, faster.", "Cell 3 gave no elastic constants. They came out unstable, which this method's noise can cause.", "HSE06's highest filled and lowest empty levels at Γ, which may be a defect's, lie 1.96, 2.22, 2.41, 2.19 eV apart in the cells. It puts the six levels on each side of the gap 1.08 eV further apart, on average, than r²SCAN does.", "No Tauc gap is given, since the fitted line ends below the cells' lowest transitions.", "The cells' own indices are 2.149, 2.142, 2.123, 2.110, and those cells' mean density is 6.479 g/cm³."]}, "run_times": ["r²SCAN response to a field in our DFT code, 4 runs (102 atoms): 27 to 30 s each on one H100."]}